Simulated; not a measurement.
{"formula": "CoPdO2", "space_group": "R-3m", "property": "relaxed structure and ground state", "method": {"name": "r²SCAN", "program": "VASP 6.6.1", "in_general": "The crystal is relaxed with density functional theory in VASP, a plane-wave PAW code, using r²SCAN, a meta-GGA functional, with spin. DFT starts from a learned potential's guess (PET-MAD or PET-OMat) where that lies near the starting structure, and from the starting structure too where the guess goes far. A few collinear magnetic orders are tried wherever a moment survives, and the relaxation keeps the starting symmetry unless such an order lowers it. All this is at 0 K, for perfectly ordered crystals, without zero-point energy, spin–orbit coupling, a Hubbard U or long-range dispersion forces. VASP gives the energies, forces and stresses, and our own optimiser moves the atoms and the cell, with the stress corrected for the finite cutoff."}, "structure": {"cell": {"a": 2.827, "c": 17.752}, "sites": [["Co", "3a", 0, 0, 0], ["Pd", "3b", 0, 0, 0.5], ["O", "6c", 0, 0, 0.3874]], "relaxed_in": "r²SCAN", "starting_structure": "a calculated one from the Materials Project", "before_relaxation": {"space_group": "R-3m", "cell": {"a": 2.863, "c": 17.873}, "sites": [["Co", "3a", 0, 0, 0], ["Pd", "3b", 0, 0, 0.5], ["O", "6c", 0, 0, 0.3875]]}}, "values": {"volume_Å3_per_atom": 10.24, "density_g_per_cm3": 8.0, "formation_energy_eV_per_atom": -1.07, "cohesive_energy_eV_per_atom": 4.67, "band_gap_eV": 0.0, "magnetic_order": "none"}, "notes_on_the_results": {"notes": ["Relaxed CoPdO₂: space group R-3m, 4 atoms in the primitive cell, 10.24 Å³ per atom, 8.00 g/cm³", "Neighbours: Co has 6 O at 1.89 Å [CoO₆ octahedron, angles 83 to 97°]. Pd has 2 O at 2.00 Å (180° apart) and 6 Pd at 2.83 Å. O has 3 Co at 1.89 Å and 1 Pd at 2.00 Å. The shortest Co–Co distance is 2.83 Å and Co–Pd 3.38 Å.", "Formation energy: −1.070 eV per atom, from ferromagnetic fcc Co (space group Fm-3m, lower in r²SCAN than its usual form), fcc Pd (space group Fm-3m, ferromagnetic in r²SCAN, unlike the real metal; the moments lower it by about 10 meV per atom) and O₂ molecules.", "Magnetism: no moments.", "This is the lowest state found from 11 collinear starts. On the structure relaxed from parallel spins, rougher runs with fewer k-points give the states these energies in meV per Pd: parallel, −2.3; no moments, 0. With each relaxed and with the full k-points, the lowest of them loses its moments.", "Band gap (r²SCAN): none, so it is a metal. The density of states at the Fermi level, averaged over about 0.1 eV, is 0.13 per eV per atom."]}, "run_times": {"this_calculation": ["VASP, r²SCAN single point, 15 runs (light settings): from 34 s (4 atoms, 392 k-points) to 46 min (8 atoms, 216 k-points, spin-polarised) on 4 vCPUs (AMD EPYC), summing to 3.8 h.", "The learned potential PET-OMat, finite-difference Hessian to precondition DFT's relaxation, 7 runs (4 atoms): 8 to 11 s each on 4 vCPUs (AMD EPYC), summing to 68 s.", "VASP, r²SCAN relaxation (4 atoms, 578 k-points, 2 steps): 2.4 min on 4 vCPUs (AMD EPYC).", "VASP, r²SCAN relaxation, 6 runs (4 atoms): from 3.5 min (2,700 k-points, 2 steps) to 12 min (400 k-points, spin-polarised, 4 steps) on 16 vCPUs, summing to 50 min.", "VASP, r²SCAN single point with band energies (4 atoms, 1,323 k-points, bands at 267 k-points): 3.0 min on 4 vCPUs (AMD EPYC).", "Together these used 29 vCPU-hours."]}}